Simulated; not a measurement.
{"formula": "HgS", "space_group": "P3_221", "property": "point defect", "of": {"defect": "P on S's site"}, "method": {"name": "r²SCAN+rVV10 supercell at one k-point, searched from several starting structures in PBEsol, corrected for its size, and set against HSE06's band edges, with the energies of the states that are stable or nearly so from a larger supercell of 144 atoms", "program": "VASP 6.6.1, with our DFT code for the band edges and the permittivity, and pydefect 0.10.1 for the correction", "known_error": "Twenty-four acceptors' levels were 0.26 eV from measured ones on average, and mostly too deep; formation energies were 0.5 eV off for Schottky and Frenkel pairs, nearly all in halides, and a like calculation of neutral oxygen vacancies was 0.8 eV off; those tests had no larger supercell, with which 21 acceptors' error fell from 0.22 to 0.16 eV."}, "notes": ["Charges from +3 to −1 were calculated, in a supercell of 54 atoms whose images lie 12.0 Å apart. There, at one mean-value k-point, away from Γ, VASP relaxed 30 defect structures with PBEsol, and then, with r²SCAN+rVV10, the best at each charge that the defect held. A relaxation stops, often at its first step in the second functional, once it is predicted to gain under 4 meV more in the first or 8 meV in the second, and that gain is counted. One that runs out of steps may have up to 50 meV left. The size correction (after Kumagai and Oba) uses a static permittivity of 15 to 21 by axis.", "The remaining notes are on the crystal's structure and ground state.", "The gap in r²SCAN+rVV10 is typically 20 to 30% too narrow, by our tests."], "values": {"host_band_gap_eV": 2.21, "stable_charges": [3, 2, 1, 0, -1], "transition_levels": [{"charges": "+3/+2", "above_valence_band_eV": 0.35, "below_conduction_band_eV": 1.86}, {"charges": "+2/+1", "above_valence_band_eV": 0.47, "below_conduction_band_eV": 1.74}, {"charges": "+1/0", "above_valence_band_eV": 0.75, "below_conduction_band_eV": 1.46}, {"charges": "0/-1", "above_valence_band_eV": 0.85, "below_conduction_band_eV": 1.36}], "formation_energy_with_fermi_level_at_valence_band_top_eV": {"+3": -0.43, "+2": -0.09, "+1": 0.38, "0": 1.13, "-1": 1.98}, "formation_energy_with_fermi_level_in_mid_gap_eV": 0.87, "growth_for_these_energies": {"favours_the_defect": "most", "chemical_potentials_from_elements_at_0_K_eV": {"P": 0.0, "S": -0.48}, "in_equilibrium_with": ["elemental Hg", "elemental P"]}, "unpaired_electrons": {"+3": 0, "+2": 1, "+1": 0, "0": 1, "-1": 0}, "capture_of_a_carrier": {"charge_before": 0, "captures": "electron", "zero_phonon_line_eV": 1.36, "relaxation_energy_eV": 0.53, "mean_phonon_energy_meV": 15, "huang_rhys_factor": 35.2, "classical_barrier_to_nonradiative_capture_eV": 0.34, "emission_peak_if_radiative_eV": 0.84, "emission_width_at_300_K_eV": 0.39}}, "structure": {"cell": {"a": 4.161, "c": 9.534}, "sites": [["Hg", "3a", 0.2768, 0, "2/3"], ["S", "3b", 0.5076, 0, "1/6"]], "relaxed_in": "r²SCAN+rVV10", "starting_structure": "a measured one from the Crystallography Open Database"}, "ground_state": {"method": "r²SCAN+rVV10", "program": "our DFT code", "energy_above_hull_meV_per_atom": 0, "magnetic_order": "none"}, "notes_on_the_results": {"notes": ["Aligned by the mean electrostatic potential, HSE06's valence-band top lies 0.36 eV below r²SCAN+rVV10's, and its conduction-band bottom 0.20 eV above r²SCAN+rVV10's, whose gap is 1.65 eV with the supercell's settings. These values leave out spin–orbit coupling, which narrows the ground state's gap by 0.02 eV. Unless it is said below, a deep level stays put while those edges move, so its depth changes by that edge's shift.", "With r²SCAN+rVV10, VASP also relaxed the states that are stable or nearly so in a larger supercell, of 144 atoms whose images lie 15.7 Å apart, and corrected them likewise. That changed their energies by +0.58 eV at +3, +0.30 eV at +2, +0.24 eV at +1, −0.04 eV at 0, −0.04 eV at 0 with the hole trapped and 0.00 eV at −1. The results include those changes, while the structures, the relaxation that follows a capture and any other state's energy are the first cell's. Counting from the valence-band top, the first cell alone gave (+3/+1) at 0.58 eV; (+1/−1) at 0.92 eV.", "At a charge of −1, it has 4 Hg at 2.41 to 2.74 Å, where S had 2 Hg at 2.39 Å. At a charge of 0, with one unpaired electron and 53% of the atoms' spin on one P, it has 2 Hg at 2.40 Å, where S had 2 Hg at 2.39 Å. At a charge of +1, it has 1 S at 2.10 Å and 2 Hg at 2.42 Å, where S had 2 Hg at 2.39 Å, and lies 0.4 Å off the site, and one S atom has moved 2.4 Å towards the defect's site. At a charge of +2, with one unpaired electron and 60% of the atoms' spin on one P and one S, it has 1 S at 2.04 Å and 2 Hg at 2.45 Å, where S had 2 Hg at 2.39 Å, and lies 0.3 Å off the site, and one S atom has moved 2.4 Å towards the defect's site. At a charge of +3, it has 2 S at 2.14 Å and 1 Hg at 2.41 Å, where S had 2 Hg at 2.39 Å (of which 1 Hg is now 4.55 Å away), and lies 1.6 Å off the site, and one S atom has moved 1.1 Å towards the defect's site.", "At a charge of 0 the defect can capture an electron from the conduction-band bottom, which frees 1.36 eV. The atoms then move, by 8.6 amu^½ Å in mass-weighted distance, and give 0.53 eV to phonons, so the emission peaks at 0.84 eV. Of that relaxation, 0.15 eV is the correction for the cell's size, mostly for the ions' polarisation beyond it. The motion and its forces are only those within the cell. By the forces that set off that motion, the phonons' mean energy is 15 meV, and so the Huang–Rhys factor is 35. That makes the band 0.21 eV wide at half its height in the cold, and 0.39 eV at 300 K. The two states' parabolas cross 0.34 eV up, which is the classical barrier to capture without light. Any error in HSE06's gap passes into these energies. Stiff modes rule the phonons' mean energy, so the Huang–Rhys factor is a lower bound. In our tests in GaN, this method's emission peaks were 0.15 to 0.9 eV too low.", "With the Fermi level less than 0.14 eV above the valence-band top, or less than 0.23 eV below the conduction-band bottom, its energy is below zero, so it would form until it had pushed the Fermi level back.", "The level (+3/+2) lies inside r²SCAN's own valence band, and would leave the gap if it moved with that edge to HSE06's. The charges +2 and 0 are stable by 0.06 eV at most, which is within this method's error, so they may not all be stable. Only the nearest neighbours are listed, so longer bonds may be left out."]}, "run_times": {"this_property": ["Our DFT code, r²SCAN single point, 2 runs (6 atoms): 6 s (72 k-points) and 11 s (300 k-points) on 4 vCPUs (AMD EPYC).", "Our DFT code, r²SCAN single point with band energies, 4 runs (6 atoms): from 6 s (72 k-points, bands at 12 k-points) to 11 s (72 k-points, bands at 69 k-points) on 4 vCPUs (AMD EPYC), summing to 30 s.", "Our DFT code, HSE06 single point with band energies (6 atoms, 72 k-points, bands at 2 k-points): 20 s on 16 vCPUs (AMD EPYC).", "Our DFT code, r²SCAN DFPT Γ-point phonons, permittivity and Born charges with their ground state (6 atoms, 144 k-points, further k-points of its own for the field's response): 19 s on 16 vCPUs (AMD EPYC).", "pydefect, finite-size charge corrections, 43 runs: 2 to 3 s each on 4 vCPUs, summing to 97 s.", "Its runs, timed or not, include those on the perfect crystal, and any on an element, but not those behind its hull of competing phases."]}}